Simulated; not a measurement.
{"formula": "K2Ag2CaCl6", "space_group": "C2/m", "property": "band gap", "method": {"name": "HSE06, without phonons or spin–orbit coupling, but for the values that name the coupling", "program": "dft"}, "notes": ["Coordinates of k are in the reciprocal axes of the conventional cell."], "values": {"band_gap_eV": 4.42, "gap_type": "indirect", "valence_top_at": "zone-boundary point k = (0, 0, 0.5)", "conduction_bottom_at": "Γ", "least_direct_gap_eV": 4.5, "least_direct_gap_at": "Γ", "band_gap_with_spin_orbit_eV": 4.4}, "structure": {"cell": {"a": 13.6, "b": 7.286, "c": 7.022, "beta": 118.81}, "sites": [["K", "4i", 0.2426, 0, 0.6765], ["Ag", "4i", 0.423, 0, 0.2773], ["Ca", "2a", 0, 0, 0], ["Cl", "4i", 0.218, 0, 0.0887], ["Cl", "8j", 0.0671, 0.2542, 0.3214]], "relaxed_in": "r²SCAN+rVV10", "starting_structure": "a calculated one from the Alexandria database"}, "ground_state": {"method": "r²SCAN+rVV10", "program": "dft", "energy_above_hull_meV_per_atom": 69, "band_gap_eV": 3.45, "magnetic_order": "none"}, "notes_on_the_results": {"notes": ["The gap with spin–orbit coupling is HSE06's, less the 0.02 eV that the coupling takes from the gap in r²SCAN on this structure."], "on_the_method": {"known_error": "In our tests on ten ionic halides to which it gave 4 to 6 eV, HSE06 was 1.1 to 2.6 eV narrower than the measured band gap."}}, "run_times": {"this_property": ["HSE06 single point with band energies (11 atoms, 16 k-points, bands at 3 k-points): 17 s on 16 vCPUs (Intel Xeon).", "r²SCAN single point, 2 runs (11 atoms): 13 s (32 k-points) and 31 s (128 k-points) on 4 vCPUs (Intel Xeon).", "r²SCAN single point with band energies (11 atoms, 32 k-points, bands at 84 k-points): 8 s on 16 vCPUs (Intel Xeon).", "r²SCAN single point with band energies (11 atoms, 32 k-points, bands at 21 k-points): 20 s on 4 vCPUs (Intel Xeon).", "r²SCAN+SOC single point with band energies (11 atoms, 32 k-points, with a search for the band edges over many further k-points): 16 s on 16 vCPUs (Intel Xeon).", "Together these used 15 vCPU-minutes.", "Of these, the runs added for a study of the band edges with spin–orbit coupling (methods run: r²SCAN, r²SCAN+SOC) used 11 vCPU-minutes.", "A calculation may also rest on runs that weren't added for it."]}}